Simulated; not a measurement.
{"formula": "Mg2FeSbO6", "space_group": "P2_1/m", "property": "band gap", "method": {"name": "HSE06, without phonons or spin–orbit coupling, but for the values that name the coupling", "program": "dft", "known_error": "In our tests on 44 magnetic insulators of 3d metals, HSE06 missed the measured gap, mostly an edge of absorption, by 0.7 eV on average, and was usually too wide."}, "notes": ["Whether the gap is direct is judged in the zone of the magnetic cell, which is twice as large as the crystal's primitive cell and folds its bands.", "Excitations within a partly filled d shell can absorb light far below this gap.", "That is with the moments along c, and is only an estimate, since a magnet's band edges may be other states in the two methods.", "The remaining notes are on the crystal's structure and ground state.", "r²SCAN+U can choose the wrong magnetic order, or give one to a crystal that really has none."], "caution": "The crystal's structure or ground state is in some doubt; see the notes after the results.", "structure": {"cell": {"a": 5.143, "b": 7.54, "c": 5.339, "beta": 90.61}, "sites": [["Mg", "2e", 0.0184, 0.25, 0.5701], ["Mg", "2e", 0.5068, 0.25, 0.0376], ["Fe", "2a", 0, 0, 0], ["Sb", "2d", 0.5, 0, 0.5], ["O", "2e", 0.6384, 0.25, 0.429], ["O", "2e", 0.8787, 0.25, 0.9313], ["O", "4f", 0.1829, 0.0691, 0.3226], ["O", "4f", 0.3283, 0.069, 0.8105]], "relaxed_in": "r²SCAN+U (U = 2.5 eV on Fe)", "starting_structure": "a calculated one from the Alexandria database"}, "values": {"band_gap_eV": 3.81, "gap_type": "direct", "least_direct_gap_eV": 3.81, "band_gap_with_spin_orbit_eV": 3.8, "sizes_of_the_largest_moments_within_atomic_spheres_μB": {"Fe": 4.05}}, "ground_state": {"method": "r²SCAN+U", "program": "dft", "energy_above_hull_meV_per_atom": 87, "band_gap_eV": 2.78, "band_gap_with_spin_orbit_eV": 2.78, "magnetic_order": "antiferromagnetic"}, "notes_on_the_results": {"notes": ["The gap with spin–orbit coupling is HSE06's, less the 0.01 eV that the coupling takes from the gap in r²SCAN+U on this structure.", "The remaining notes are on the crystal's structure and ground state.", "Another structure of this formula, one from Alexandria in space group R3, lies 71 meV per atom below the crystal."]}, "run_times": {"this_property": ["HSE06 single point with band energies (40 atoms, 3×3×3 k-mesh, bands at 8 k-points, spin-polarised): 47 s on 32 vCPUs (AMD EPYC)."]}}